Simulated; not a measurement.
{"material": "amorphous Al₀.₇Ga₀.₃O₁.₅ on GaN", "family": "amorphous insulators on GaN and silicon carbide", "design": {"channel": "GaN", "host": "Al", "guest": "Ga", "share": 0.3, "nitrogen": 0}, "what": "band alignment of amorphous Al₀.₇Ga₀.₃O₁.₅ on GaN(0001)", "method": "The line-up is the mean of 10 stacks in r²SCAN, and the insulator's edges are the median of 6 vibrating cells in dielectric-dependent PBE0. All were quenched with the learned potential PET-MAD. The channel's edges are HSE06's, with spin–orbit coupling. The code is our DFT code, but for the channel's lattice and spin–orbit shift and the permittivity, which are VASP's. The interfaces are abrupt, with no interlayer. A stack has a gap if r²SCAN gives it over 0.3 eV at its one k-point. The others are averaged in, and the barriers are unsound if they are the majority. VASP is version 6.6.1, in our patched build r9 for the channel, and our patched build r10 for the permittivity. Stacks and cells of the glass are tested by their structures, with limits of our own, and those that fail are left out of the means. A stack fails if no chain of bonds leads through its insulator, if it holds a molecule of N₂, or if it partly crystallised. A cell of the glass fails for either of the last two reasons, and also counts as partly crystallised if neighbouring cations' bond-order vectors q₆ overlap by over 0.5 on average. One with a bond between two anions is also run in r²SCAN on 2×2×2 k-points, and fails unless it has a gap of at least 0.5 eV there. Any that fail several tests are counted under only one. The method's own check against measurements was made without these tests. PET-MAD gives forces in two ways, as the gradient of its energy and by a quicker direct prediction, which needn't agree with it. The glass alone was quenched with the gradient. The stacks, and the glasses in the method's own check against measurements, were quenched with the direct forces. On average, the middles of the stacks' films are 94% as dense as the glass. The optical permittivity is from r²SCAN in VASP.", "check_against_measurements": {"summary": "Barriers for holes were compared with 18 photoemission values from three groups, mostly of simple oxides on GaN. A change of insulator within one group's values was 0.63 eV off, against 1.03 eV for predicting no change, but among the metal oxides alone it was hardly better than predicting no change. Barriers for electrons failed the same check (1.6 eV off, no better than no change), and oxynitrides, the interface's own dipole and the other properties are unchecked.", "properties": {"barrier for holes": {"bar": "missed, with an error in a change of 0.63 eV, where 0.5 was allowed and predicting no change gives 1.03", "least_change_taken_as_resolved": "0.65 eV"}}, "failed": {"barrier for electrons": "an error in a change of 1.63 eV, against a bar of 0.50 and 1.60 for predicting no change"}}, "known_limit": "Against 12 measured cases on GaN and SiC, ten of this method's conduction edges were within about 0.8 eV, as often high as low. MgO's was about 3 eV too low, and that of an oxide of Al and Ti 1.5 eV too high. So a change in the barrier for electrons between insulators was no better than predicting none.", "caveats": ["By our own rule, a cell is partly crystallised if its cations' strongest Bragg peak is over half a perfect crystal's. Glassy ones have 0.15 to 0.4 of it, and some lie between.", "The hybrid's gaps of these glasses can miss those of real films by about 2 eV either way. Silica's is 9.9 eV against a measured 8.9 (Afanas'ev and Stesmans, 2000), and MgO's barriers on GaN are 2.3 eV for holes and 0.1 for electrons, against a measured 1.2 and 2.8 (Supardan and colleagues, 2019)."], "against_photoemission": "This very pair wasn't compared. In the check's Al₂O₃ on GaN, the insulator's conduction edge over the channel's valence edge is 0.13 eV above the median of 3 series of measurements (whose values span 0.8 eV), and the barrier for holes is within 0.1 eV of the median of 2 series of measurements (whose values span 0.8 eV). This design may miss by another amount.", "percent_of_stacks_with_a_gap": 100.0, "channel_gap_ev": 3.154, "values": {"electron_barrier_ev": 1.719, "hole_barrier_ev": 1.364, "insulator_gap_ev": 6.236, "density_g_cm3": 3.604, "optical_permittivity": 2.867}, "standard_errors_of_sampling": {"electron_barrier_ev": 0.181, "hole_barrier_ev": 0.167, "insulator_gap_ev": 0.136, "density_g_cm3": 0.045, "optical_permittivity": 0.022}, "tests_of_the_structures": {"stacks": {"calculated": 10, "passed": 10}, "cells_of_the_glass": {"calculated": 6, "passed": 6}}, "definitions": "The barrier for holes is the channel's valence edge less the insulator's, and that for electrons is the insulator's conduction edge less the channel's. By our own rule, the glass's valence edge passes over one filled level for every 20 anions, which in oxides usually puts it 0.2 to 0.7 eV under the highest, and with nitrogen can put it further. Its conduction edge passes over up to as many empty levels that are spread over fewer than ten atoms.", "run_times": ["r²SCAN and HSE06 on the channel's crystal in our DFT code (4 atoms): 11 s on 16 vCPUs (Intel Xeon).", "melt and quench of the insulator on the channel with PET-MAD, 10 runs (302 atoms): 811 to 1,834 s each on 16 vCPUs (AMD EPYC, Intel Xeon).", "r²SCAN relaxation of the stack in our DFT code, 10 runs (392 atoms): 321 to 661 s each on 16 vCPUs (AMD EPYC, Intel Xeon).", "melt, quench and vibrations of the glass with PET-MAD, on its energy's gradient, 6 runs (125 atoms): 5,572 to 5,765 s each on 4 vCPUs (AMD EPYC).", "r²SCAN relaxation of the glass in our DFT code, 6 runs (125 atoms): 160 to 303 s each on 16 vCPUs (AMD EPYC, Intel Xeon).", "levels of the glass in our DFT code, once with HSE06 and twice with dielectric-dependent PBE0, 6 runs (125 atoms): 225 to 389 s each on 16 vCPUs (AMD EPYC, Intel Xeon)."]}